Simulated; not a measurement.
{"formula": "MgNi4B", "space_group": "P6/mmm", "property": "plasma frequency and Fermi velocity", "method": {"name": "r²SCAN", "program": "The DFT code and BoltzTraP2 26.3.1", "known_error": "In our tests on 28 metals, its plasma frequencies missed the measured ones by 13% in the median and were mostly too high, most of all in the magnets Fe and FeSn, at 1.7 and 2.6 times the measured."}, "notes": ["BoltzTraP2 interpolated the bands from 750 irreducible k-points. The sums over the Fermi surface are at 300 K, without spin–orbit coupling. The plasma frequency is Drude's, unscreened. All electrons are taken to have one mean free path λ, which isn't calculated. Correlations that make electrons heavier are left out."], "values": {"plasma_frequency_eV": 3.88, "rms_fermi_velocity_1e5_m_per_s": 3.37, "resistivity_times_mean_free_path_1e-16_ohm_m2": 12.0, "lowest_plasma_frequency_eV": 3.54, "highest_plasma_frequency_eV": 4.04, "resistivity_times_mean_free_path_along_best_axis_1e-16_ohm_m2": 10.7, "resistivity_times_mean_free_path_along_worst_axis_1e-16_ohm_m2": 15.8}, "structure": {"cell": {"a": 4.82, "c": 6.774}, "sites": [["Mg", "1a", 0, 0, 0], ["Mg", "1b", 0, 0, 0.5], ["Ni", "2c", "1/3", "2/3", 0], ["Ni", "6i", 0.5, 0, 0.2935], ["B", "2d", "1/3", "2/3", 0.5]], "relaxed_in": "r²SCAN", "starting_structure": "a calculated one from the Alexandria database"}, "ground_state": {"method": "r²SCAN", "program": "dft", "energy_above_hull_meV_per_atom": 100, "magnetic_order": "none"}, "notes_on_the_results": {"notes": ["The plasma frequency is 4.04 eV in the ab plane and 3.54 along c, with a root mean square of 3.88. On their own k-mesh, these sums have 0.58 states per eV and atom at the Fermi level.", "The resistivity times λ is 10.7 × 10⁻¹⁶ Ω m² in the ab plane and 15.8 along c, with a harmonic mean of 12.0."]}, "run_times": {"this_property": ["r²SCAN single point with band energies (12 atoms, 384 k-points, bands at 56 k-points): 17 s on 4 vCPUs (Intel Xeon).", "r²SCAN single point with band energies, 6 runs (12 atoms, 384 k-points): from 11 s (bands at 144 k-points) to 25 s (bands at 320 k-points) on 16 vCPUs (Intel Xeon), summing to 1.7 min.", "BoltzTraP2, band interpolation and Boltzmann transport, 4 runs (12 atoms, 8 bands): from 4 s (56 irreducible k-points) to 8 s (750 irreducible k-points) on 4 vCPUs (AMD EPYC), summing to 24 s.", "Together these used 30 vCPU-minutes."]}}